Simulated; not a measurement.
{"material": "amorphous Ge₁₆S₈₄", "nominal_atomic_percent": {"Ge": 16.0, "S": 84.0}, "how_its_cells_were_made": "A learned potential (a NEP) cooled 6 melts of about 100 atoms (starting temperature 1200 K) at 0.7 K/ps, under 0.3 GPa, and another, PET-MAD, annealed them. VASP, in r²SCAN+rVV10 without spin, then relaxed each glass's atoms and volume at 0 K. The melts were cooled under a load, which was chosen to bring six trial glasses near their measured densities. So fast a quench leaves more disorder than a real glass has, and the composition may really crystallise or unmix.", "cells": 6, "density": {"method": "The volume that VASP's r²SCAN+rVV10 gave after the learned potential's quench.", "known_error": "It was about 4% under the measured density in 32 chalcogenide glasses and films.", "g_per_cm3": 2.33}, "thermal_conductivity": {"method": "Calculated by the harmonic theory of Allen and Feldman, in r²SCAN+rVV10 without spin, by our plane-wave PAW DFT code. That relaxed each cell's atoms again at its volume, to 0.003 eV/Å, and found its force constants by perturbation theory, at 300 eV and Γ. They were interpolated to 4×4×4 wavevectors, with the long-ranged forces of the Born charges. A mode's diffusivity sums its couplings to the others by the heat flux, and we gave that sum's delta function a Gaussian's standard deviation of 0.64 to 0.65 meV, which is four spacings of the lower half of the modes. The modes have Bose–Einstein statistics, and the structure is frozen at every temperature. Anharmonicity, the long free paths of sound waves, any electrons' heat and a film's interfaces are left out.", "known_error": "It usually reads low, and it failed its check on changes. For about 35 chalcogenide glasses and films at room temperature, it gave a median of about 0.75 of the measured value, and 0.6 to 1.15 for eight in ten. Most bulk selenides read about 0.7, as did Ge₂Sb₂Te₅, the best-measured film, while one laboratory's films and two Te-rich glasses mostly read high. It followed the changes among bulk Ge–Ga–Se glasses, but among like tellurides it did worse than assuming none. Other temperatures are unchecked, and many such glasses soften or crystallise below 600 K.", "numerical_tests": "In tests on about ten chalcogenide cells, another k-point moved the value at 300 K by up to 4%, and the recommended 500 eV by about 1% at most. Leaving out the Born charges' forces lowered it by 2 to 6%. VASP's force constants, with our own sum, gave 7% more in one cell. Twice the atoms moved GeSe₂'s by −1 ± 3%.", "cautions": ["Some of these results are doubtful; see the notes after them."], "at_300_k_w_per_m_k": 0.16, "its_standard_error_over_the_cells": 0.003, "by_cell_at_300_k_w_per_m_k": {"1": 0.161, "2": 0.154, "3": 0.167, "4": 0.151, "5": 0.168, "6": 0.157}, "thermal_diffusivity_at_300_k_mm2_per_s": 0.122, "by_temperature_w_per_m_k": {"100 K": 0.136, "150 K": 0.148, "200 K": 0.154, "250 K": 0.158, "300 K": 0.16, "400 K": 0.162, "500 K": 0.163, "600 K": 0.164}, "notes_on_the_results": {"cautions": ["In cells 3 and 5, some interpolated modes away from Γ are imaginary, and are left out."]}}, "minimum_thermal_conductivity": {"method": "Cahill and Pohl's formula, for comparison, with the speeds of sound from Voigt's averages of VASP's r²SCAN+rVV10 elastic constants. For those a learned potential proposed how the ions follow a strain.", "known_error": "It reads high. For about 35 chalcogenides, the value at 300 K was a median 1.3 times the measured one, and 1.1 to 2.1 for eight in ten. Such cells' Young's moduli average about 14% under the measured ones, so the speeds are probably a little low.", "longitudinal_and_transverse_speeds_km_per_s": [2.42, 1.26], "at_300_k_w_per_m_k": 0.3, "at_high_temperature_w_per_m_k": 0.3}, "thermodynamics": {"method": "Our harmonic sums over the same r²SCAN+rVV10 modes of our DFT code, at constant volume.", "known_error": "They weren't checked against measurements. They leave out anharmonicity, expansion, the glass transition and the configurational entropy.", "heat_capacity_j_per_g_k": {"100 K": 0.326, "150 K": 0.426, "200 K": 0.494, "250 K": 0.537, "300 K": 0.565, "400 K": 0.597, "500 K": 0.614, "600 K": 0.624}, "vibrational_entropy_at_300_k_j_per_k_and_mole_of_atoms": 31.6, "zero_point_energy_mev_per_atom": 43.4}, "vibrations": {"method": "Our sums over the same harmonic r²SCAN+rVV10 modes and Allen–Feldman diffusivities of our DFT code, with the cells pooled. A participation ratio is 1 where all atoms share a mode's energy equally.", "known_error": "They weren't checked against measurements. In four cells of various glasses, VASP's wavenumbers agreed within about 5 cm⁻¹ (root mean square). So small a cell describes the lowest band poorly, and overstates a localised mode's participation ratio.", "columns": ["per cent of the modes", "their mean diffusivity in mm²/s", "per cent of the conductivity at 300 K", "their mean participation ratio at Γ", "per cent of the infrared intensity at Γ, by the Born charges of every cell"], "by_wavenumber_per_cm": {"0 to 50": [10.8, 0.375, 38.2, 0.46, 0.1], "50 to 100": [15.8, 0.207, 30.5, 0.44, 0.7], "100 to 150": [13.0, 0.126, 15.0, 0.37, 2.9], "150 to 200": [11.5, 0.078, 7.9, 0.28, 5.7], "200 to 250": [7.9, 0.03, 2.0, 0.15, 3.0], "250 to 300": [2.2, 0.005, 0.1, 0.06, 0.5], "300 to 350": [5.8, 0.013, 0.6, 0.08, 11.2], "350 to 400": [13.2, 0.043, 4.2, 0.16, 56.0], "400 to 450": [8.8, 0.02, 1.2, 0.1, 15.8], "450 to 500": [9.7, 0.005, 0.3, 0.05, 3.6], "500 to 550": [1.2, 0.002, 0.0, 0.03, 0.4]}}, "dielectric_response": {"method": "Perturbation theory in r²SCAN+rVV10 by our DFT code, on one shifted k-point, with the ions' part from the harmonic modes at Γ. One soft mode can dominate that part in a cell, so these are medians over every cell.", "known_error": "These weren't checked against measurements, and defect levels in a quenched cell's gap can inflate them. In 99 chalcogenide cells the electronic constant was a median 6% above that of a method in VASP, and the static one 9%.", "electronic_dielectric_constant": 4.41, "static_dielectric_constant": 5.24, "mean_born_charges_e": {"Ge": 2.36, "S": -0.45}}, "run_times": ["r²SCAN+rVV10 relaxation, perturbation theory with a field and Allen–Feldman sums in our DFT code, 6 runs (100 atoms): 401 to 556 s each on 16 vCPUs (AMD EPYC)."]}